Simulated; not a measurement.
{"material": "Pm-3m ThTe(110) on Pnma CsPbBr₃(010)", "family": "metals on semiconductors and insulators", "design": {"substrate": "CsPbBr3", "film": "ThTe", "fit": 1}, "method": "One abrupt interface between two stoichiometric slabs in vacuum, at 0 K, with the film strained to the substrate. Indices are on the axes of each space group's standard setting. Each crystal was relaxed beforehand in r²SCAN+rVV10 in VASP. The learned potential PET-MAD ranked its faces and endings, and with D3 chose the arrangement, and but for magnetic metals and some other magnets set the film's thinning and inner displacements and each slab's far face, which DFT holds as they are. r²SCAN+rVV10 in our DFT code (PAW, 480 eV, dipole correction) relaxed up to 6 Å on each side of the interface, and the same atoms of each slab alone, for up to three pairs of endings. The values are those of the pair with the highest work of separation less the cost of its two cuts, which is the potential's less what the bare slabs gain in DFT. Band edges are those of the unstrained bulk crystals in HSE06, plus any spin–orbit shift, lined up by the atoms' potentials in each slab's middle, and followed to the interface along any field there. The spin–orbit shifts of CsPbBr₃ are HSE06's own, on that build. They're how far the whole zone's edges move, against the mean potential, when the coupling is turned on.", "check_against_measurements": {"summary": "The barriers were compared with published measurements on 249 pairs, whatever face was measured and with a pair's two barriers related by its measured gap, and were 0.45 eV off for electrons and 0.53 for holes (root mean square), with the largest misses on wide gaps. Their differences between two substrates under one metal beat predicting none, though for electrons only narrowly without the gaps of over 5 eV, but those between two metals on one substrate didn't: they were 0.44 eV off against 0.38, though 70% of those measured at 0.2 eV or more had the right sign. The works were compared with those of 62 pairs, mostly from liquid drops on ceramics or glass and then raised by 28% (the median by which the solid metals' calculated surface energies exceed their liquids' measured surface tensions), and were 0.76 J/m² too high on average, most of all on nitrides, SiC and diamond, and their differences were worse than predicting none (1.04 against 0.54 J/m²). The dipole is unchecked. Where two metals' barriers were calculated to differ by 0.65 eV or more, the measured difference was typically a third of that, so a ranking of metals is the calculation's, and may not hold in real contacts. The 25 electron barriers that were calculated at 0.6 eV or less, with 1.5 eV or more for holes, were 0.5 eV too low on average. About a fifth of the library was added after this comparison: most of its magnets, ordered alloys and semimetals, every crystal of over 24 atoms, and those with Pr, Nd or a noble gas. Eleven electron barriers with those metals, seven of them Cr's, were then 0.77 eV off, or 0.43 without Cr on BN, which was 2.2 eV too low. Three more were stopped unfinished.", "properties": {"electron barrier": {"bar": "missed, with an error in a change of substrate of 0.63 eV, against a bar of 0.40 and 1.31 for predicting no change", "least_change_taken_as_resolved": "0.65 eV"}, "hole barrier": {"bar": "missed, with an error in a change of substrate of 0.80 eV, against a bar of 0.40 and 1.71 for predicting no change", "least_change_taken_as_resolved": "0.8 eV"}}, "failed": {"a barrier's change between two metals on one substrate": "an error of 0.44 eV, against a bar of 0.40 and 0.38 for predicting no change", "work of separation": "an error in a change of 1.04 J/m², against a bar of 0.45 and 0.54 for predicting no change"}}, "known_limit": "Against measurements of liquid metals on crystals with a gap, this method's works of separation did worse than predicting no change. They are those of ideal, clean faces, and can be many times the measured ones, above all on diamond, SiC and nitrides.", "warnings": ["Nothing tests how far the two crystals would react in time, or whether this interface could be grown. Other faces, endings or oxygen contents can give very different values."], "caution": "Some of these results are doubtful; see the notes after them.", "substrate": {"formula": "CsPbBr3", "space_group": "Pnma", "lattice_lengths_A": [8.429, 11.757, 7.938], "face": "(010)", "cells_in_the_ending": 1, "outer_planes_before_relaxing": "Br₂, Pb₂ at 0.4 Å, Br₂ at 0.8 Å", "on_the_relaxed_bare_face": "each element's outermost atom lies at a depth of 0.0 Å for Br, 0.2 Å for Pb and 3.1 Å for Cs", "hse06_gap_eV": 1.47, "r2scan_rvv10_gap_without_spin_orbit_coupling_eV": 2.33, "spin_orbit_coupling_included": true, "bare_ionisation_energy_eV": 5.86, "bare_electron_affinity_eV": 4.38}, "film": {"formula": "ThTe", "space_group": "Pm-3m", "lattice_lengths_A": [3.852, 3.852, 3.852], "face": "(110)", "cells_in_the_ending": 1, "outer_planes_before_relaxing": "ThTe, ThTe at 2.7 Å", "on_the_relaxed_bare_face": "each element's outermost atom lies at a depth of 0.0 Å for Te and 0.3 Å for Th", "note": "The lattice lengths are the unstrained crystal's, and the bare levels the strained film's.", "bare_work_function_eV": 2.65}, "fit": "6 cells of ThTe(110) on 2 of CsPbBr₃(010), with [001] along [001], in 133.8 Å² and 140 atoms; the film is strained by +3.1% and +3.0% in the plane and −2.9% along its normal", "values": {"electron_barrier_eV": null, "hole_barrier_eV": null, "work_of_separation_J_per_m2": 1.0, "shortest_distance_across_A": 2.95, "interface_dipole_eV": null}, "standard_errors": {"electron_barrier_eV": null, "hole_barrier_eV": null, "interface_dipole_eV": null}, "definitions": {"electron_barrier_eV": "The substrate's conduction edge less the Fermi level.", "hole_barrier_eV": "The Fermi level less the substrate's valence edge.", "work_of_separation_J_per_m2": "The energy to part the interface into two relaxed slabs, with the film still strained.", "shortest_distance_across_A": "The shortest distance between an atom of the substrate and one of the film.", "interface_dipole_eV": "How far joining raises the film's levels against the substrate's, from where a common vacuum level puts them.", "standard_errors": "Rough allowances for tied endings, a field in a slab, charge in r²SCAN's bands or a semimetal's gap on the k-mesh. They aren't statistical, and leave out the method's own error."}, "search": ["the learned potential PET-MAD, with D3's dispersion, relaxed 32 placings of 2 pairs of endings, and has a work of separation of 0.91 J/m² for this one", "CsPbBr₃ ends, before relaxing and in one cell of its face, in Br₂, Pb₂ at 0.4 Å, Br₂ at 0.8 Å", "ThTe ends, before relaxing and in one cell of its face, in ThTe, ThTe at 2.7 Å"], "other_endings": null, "bonding": "shortest distance across 2.95 Å (Th–Br, the film's atom first); contacts within 1.17 times their covalent radii and 0.7 Å of both atoms' shortest: Th–Br 6.0 per nm² at 2.95–3.40 Å, Te–Pb 3.0 per nm² at 3.10–3.26 Å, Th–Pb 1.5 per nm² at 3.49–3.53 Å", "structure": {"cell_A": [[7.938, 0.0, 0.0], [0.0, 16.858, 0.0], [0.0, 0.0, 48.0]], "symbols": "Cs Cs Br Br Br Br Pb Pb Br Br Cs Cs Br Br Br Br Pb Pb Br Br Cs Cs Br Br Br Br Pb Pb Br Br Cs Cs Br Br Br Br Pb Pb Br Br Cs Cs Br Br Br Br Pb Pb Br Br Cs Cs Br Br Br Br Pb Pb Br Br Cs Cs Br Br Br Br Pb Pb Br Br Cs Cs Br Br Br Br Pb Pb Br Br Th Te Th Te Th Te Th Te Th Te Th Te Th Te Th Te Th Te Th Te Th Te Th Te Th Te Th Te Th Te Th Te Th Te Th Te Th Te Th Te Th Te Th Te Th Te Th Te Th Te Th Te Th Te Th Te Th Te Th Te", "substrate_atoms": 80, "positions_from_the_learned_potential_A": [[4.01, 7.87, 7.14], [7.91, 3.66, 7.14], [3.62, 4.26, 6.86], [0.33, 0.03, 6.86], [5.49, 1.66, 9.46], [6.42, 5.88, 9.46], [3.96, 4.21, 9.78], [0.01, 16.85, 9.78], [2.47, 6.78, 10.25], [1.5, 2.57, 10.25], [3.79, 0.58, 12.81], [0.18, 4.8, 12.81], [4.48, 4.18, 12.81], [7.43, 8.4, 12.81], [1.51, 2.56, 15.35], [2.46, 6.78, 15.35], [0.0, 0.0, 15.75], [3.97, 4.21, 15.75], [6.43, 5.87, 16.16], [5.48, 1.65, 16.16], [4.15, 7.85, 18.69], [7.76, 3.63, 18.69], [3.46, 4.25, 18.69], [0.51, 0.03, 18.69], [5.48, 1.65, 21.22], [6.43, 5.87, 21.22], [3.97, 4.21, 21.63], [0.0, 0.0, 21.63], [2.46, 6.78, 22.04], [1.51, 2.56, 22.04], [3.92, 0.65, 24.55], [0.13, 4.63, 24.51], [4.39, 4.27, 24.55], [7.28, 8.5, 24.59], [2.3, 2.41, 27.42], [2.09, 6.82, 26.65], [0.08, 0.52, 27.52], [4.42, 5.52, 27.9], [0.12, 4.71, 28.57], [5.84, 2.42, 27.52], [4.01, 16.3, 7.14], [7.91, 12.09, 7.14], [3.62, 12.69, 6.86], [0.33, 8.46, 6.86], [5.49, 10.09, 9.46], [6.42, 14.31, 9.46], [3.96, 12.64, 9.78], [0.01, 8.42, 9.78], [2.47, 15.21, 10.25], [1.5, 11.0, 10.25], [3.79, 9.01, 12.81], [0.18, 13.23, 12.81], [4.48, 12.61, 12.81], [7.43, 16.83, 12.81], [1.51, 10.99, 15.35], [2.46, 15.2, 15.35], [0.0, 8.43, 15.75], [3.97, 12.64, 15.75], [6.43, 14.3, 16.16], [5.48, 10.08, 16.16], [4.15, 16.28, 18.69], [7.76, 12.06, 18.69], [3.46, 12.67, 18.69], [0.51, 8.46, 18.69], [5.48, 10.08, 21.22], [6.43, 14.3, 21.22], [3.97, 12.64, 21.63], [0.0, 8.43, 21.63], [2.46, 15.2, 22.04], [1.51, 10.99, 22.04], [3.71, 9.02, 24.45], [0.06, 13.09, 24.54], [4.28, 12.69, 24.66], [7.63, 16.78, 24.63], [1.96, 10.4, 27.77], [2.11, 15.02, 27.69], [7.21, 7.57, 27.47], [3.97, 12.61, 27.61], [5.99, 14.97, 27.75], [5.98, 10.35, 27.76], [6.08, 9.85, 40.82], [0.13, 7.04, 41.14], [6.09, 7.04, 38.42], [0.13, 9.85, 38.36], [6.09, 9.84, 35.78], [0.14, 7.03, 35.78], [6.08, 7.02, 33.07], [0.13, 9.91, 33.24], [6.04, 10.01, 30.75], [0.11, 7.57, 30.53], [6.08, 4.24, 40.82], [0.13, 1.42, 41.14], [6.09, 1.42, 38.42], [0.13, 4.23, 38.36], [6.09, 4.22, 35.78], [0.14, 1.42, 35.78], [6.08, 1.34, 33.19], [0.17, 4.27, 32.88], [6.01, 3.61, 30.39], [0.17, 1.16, 30.62], [6.08, 15.47, 40.82], [0.13, 12.66, 41.14], [6.09, 12.66, 38.42], [0.13, 15.46, 38.36], [6.09, 15.46, 35.78], [0.14, 12.65, 35.78], [6.11, 12.68, 33.24], [0.14, 15.43, 33.23], [6.11, 15.33, 30.71], [0.11, 12.67, 30.55], [2.11, 9.85, 40.82], [4.1, 7.04, 41.14], [2.12, 7.04, 38.42], [4.1, 9.85, 38.36], [2.12, 9.84, 35.78], [4.11, 7.03, 35.78], [2.13, 7.01, 33.08], [4.09, 9.83, 33.23], [2.12, 10.01, 30.72], [4.09, 7.34, 30.45], [2.11, 4.24, 40.82], [4.1, 1.42, 41.14], [2.12, 1.42, 38.42], [4.1, 4.23, 38.36], [2.12, 4.22, 35.78], [4.11, 1.42, 35.78], [2.15, 1.4, 33.17], [4.11, 4.23, 32.96], [2.29, 3.69, 30.26], [4.09, 1.08, 30.54], [2.11, 15.47, 40.82], [4.1, 12.66, 41.14], [2.12, 12.66, 38.42], [4.1, 15.46, 38.36], [2.12, 15.46, 35.78], [4.11, 12.65, 35.78], [2.09, 12.67, 33.24], [4.1, 15.43, 33.22], [2.07, 15.33, 30.71], [4.09, 12.7, 30.7]], "relaxed_positions_A": [[4.01, 7.87, 7.14], [7.91, 3.66, 7.14], [3.62, 4.26, 6.86], [0.33, 0.03, 6.86], [5.49, 1.66, 9.46], [6.42, 5.88, 9.46], [3.96, 4.21, 9.78], [0.01, 16.85, 9.78], [2.47, 6.78, 10.25], [1.5, 2.57, 10.25], [3.79, 0.58, 12.81], [0.18, 4.8, 12.81], [4.48, 4.18, 12.81], [7.43, 8.4, 12.81], [1.51, 2.56, 15.35], [2.46, 6.78, 15.35], [0.0, 0.0, 15.75], [3.97, 4.21, 15.75], [6.43, 5.87, 16.16], [5.48, 1.65, 16.16], [4.15, 7.85, 18.69], [7.76, 3.63, 18.69], [3.46, 4.25, 18.69], [0.51, 0.03, 18.69], [5.48, 1.65, 21.22], [6.43, 5.87, 21.22], [3.97, 4.21, 21.63], [0.0, 0.0, 21.63], [2.46, 6.78, 22.04], [1.51, 2.56, 22.04], [3.92, 0.66, 24.54], [0.21, 4.76, 24.48], [4.41, 4.29, 24.53], [7.33, 8.46, 24.55], [2.28, 2.27, 27.36], [2.11, 7.03, 26.7], [0.0, 0.61, 27.47], [4.22, 5.43, 27.84], [0.11, 4.62, 28.21], [5.72, 2.37, 27.49], [4.01, 16.3, 7.14], [7.91, 12.09, 7.14], [3.62, 12.69, 6.86], [0.33, 8.46, 6.86], [5.49, 10.09, 9.46], [6.42, 14.31, 9.46], [3.96, 12.64, 9.78], [0.01, 8.42, 9.78], [2.47, 15.21, 10.25], [1.5, 11.0, 10.25], [3.79, 9.01, 12.81], [0.18, 13.23, 12.81], [4.48, 12.61, 12.81], [7.43, 16.83, 12.81], [1.51, 10.99, 15.35], [2.46, 15.2, 15.35], [0.0, 8.43, 15.75], [3.97, 12.64, 15.75], [6.43, 14.3, 16.16], [5.48, 10.08, 16.16], [4.15, 16.28, 18.69], [7.76, 12.06, 18.69], [3.46, 12.67, 18.69], [0.51, 8.46, 18.69], [5.48, 10.08, 21.22], [6.43, 14.3, 21.22], [3.97, 12.64, 21.63], [0.0, 8.43, 21.63], [2.46, 15.2, 22.04], [1.51, 10.99, 22.04], [3.8, 9.01, 24.41], [0.1, 13.06, 24.61], [4.33, 12.72, 24.61], [7.6, 16.75, 24.59], [1.89, 10.49, 27.69], [2.07, 15.04, 27.69], [6.92, 7.34, 27.57], [3.93, 12.61, 27.56], [5.96, 14.94, 27.73], [5.89, 10.36, 27.66], [6.1, 9.77, 40.9], [0.15, 6.96, 41.23], [6.11, 6.96, 38.51], [0.15, 9.76, 38.45], [6.11, 9.76, 35.86], [0.16, 6.95, 35.86], [6.12, 6.95, 33.13], [0.16, 9.78, 33.22], [6.13, 9.84, 30.6], [0.16, 7.2, 30.61], [6.1, 4.15, 40.9], [0.15, 1.34, 41.23], [6.11, 1.34, 38.51], [0.15, 4.14, 38.45], [6.11, 4.14, 35.86], [0.16, 1.33, 35.86], [6.1, 1.35, 33.17], [0.17, 4.18, 33.06], [6.12, 3.9, 30.38], [0.17, 1.23, 30.61], [6.1, 15.39, 40.9], [0.15, 12.58, 41.23], [6.11, 12.58, 38.51], [0.15, 15.38, 38.45], [6.11, 15.38, 35.86], [0.16, 12.57, 35.86], [6.13, 12.57, 33.21], [0.16, 15.39, 33.23], [6.1, 15.33, 30.66], [0.14, 12.61, 30.57], [2.13, 9.77, 40.9], [4.12, 6.96, 41.23], [2.14, 6.96, 38.51], [4.12, 9.76, 38.45], [2.14, 9.76, 35.86], [4.13, 6.95, 35.86], [2.16, 6.95, 33.15], [4.13, 9.75, 33.18], [2.1, 9.85, 30.59], [4.13, 7.12, 30.52], [2.13, 4.15, 40.9], [4.12, 1.34, 41.23], [2.14, 1.34, 38.51], [4.12, 4.14, 38.45], [2.14, 4.14, 35.86], [4.13, 1.33, 35.86], [2.16, 1.34, 33.18], [4.13, 4.16, 33.06], [2.22, 3.98, 30.3], [4.11, 1.21, 30.58], [2.13, 15.39, 40.9], [4.12, 12.58, 41.23], [2.14, 12.58, 38.51], [4.12, 15.38, 38.45], [2.14, 15.38, 35.86], [4.13, 12.57, 35.86], [2.11, 12.57, 33.21], [4.12, 15.38, 33.24], [2.13, 15.33, 30.65], [4.11, 12.6, 30.66]], "largest_force_eV_per_A": 0.077}, "notes_on_the_results": {"warnings": ["Alone, the slab of CsPbBr₃ carries a field, by which its bare levels were moved 0.12 eV.", "The joined cell has rearranged, moving an atom of Br in CsPbBr₃ by 2.1 Å, and another search could end elsewhere.", "The crystals have begun to react or mix, and the values include that. These atoms have lost at least half of their shortest bonds to their own crystal, and are bonded to the other: 2 Br of CsPbBr₃ (from Pb to Th).", "The calculated cell of CsPbBr₃ differs in shape from its measured one by over 5%, so the fit and the strains may not be the real crystal's.", "The comparison with measurements had no search of the whole zone, and took every spin–orbit shift from r²SCAN, so it doesn't test how the edges of CsPbBr₃ are found here."], "why_null": "Values of electron_barrier_eV, hole_barrier_eV, interface_dipole_eV and other_endings that aren't known to be sound are left out."}, "run_times": ["structure search with the learned potential PET-MAD and D3 (140 atoms): 212 s on 16 vCPUs (AMD EPYC).", "r²SCAN+rVV10 potentials and edges of a bulk crystal in our DFT code (20 atoms): 8 s on 16 vCPUs (AMD EPYC).", "HSE06 band edges of a bulk crystal in our DFT code (20 atoms): 24 s on 60 vCPUs (AMD EPYC).", "r²SCAN+rVV10 relaxation of a slab in our DFT code, 5 runs (60 to 140 atoms): 60 to 948 s each on 16 vCPUs (AMD EPYC, Intel Xeon).", "r²SCAN+rVV10 single point of a slab in our DFT code, 5 runs (60 to 140 atoms): 92 to 394 s each on 16 vCPUs (Intel Xeon).", "HSE06 band edges of CsPbBr₃, at listed points and over the zone, in our DFT code (20 atoms): 19 s on 16 vCPUs (AMD EPYC).", "HSE06 band edges of CsPbBr₃ over the zone, without and with spin–orbit coupling, each started from r²SCAN, in our DFT code (20 atoms): 194 s on 16 vCPUs (Intel Xeon)."]}